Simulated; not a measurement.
{"formula": "SrAgIn", "space_group": "Imm2", "property": "plasma frequency and Fermi velocity", "method": {"name": "r²SCAN", "program": "The DFT code and BoltzTraP2 26.3.1", "known_error": "In our tests on 28 metals, its plasma frequencies missed the measured ones by 13% in the median and were mostly too high, most of all in the magnets Fe and FeSn, at 1.7 and 2.6 times the measured."}, "notes": ["BoltzTraP2 interpolated the bands from 591 irreducible k-points. The sums over the Fermi surface are at 300 K, without spin–orbit coupling. The plasma frequency is Drude's, unscreened. All electrons are taken to have one mean free path λ, which isn't calculated. Correlations that make electrons heavier are left out."], "caution": "The crystal's structure or ground state is in some doubt; see the notes after the results.", "structure": {"cell": {"a": 4.972, "b": 7.994, "c": 8.321}, "sites": [["Sr", "2a", 0, 0, 0], ["Sr", "2b", 0, 0.5, 0.1022], ["Ag", "4d", 0, 0.1973, 0.3863], ["In", "4d", 0, 0.3119, 0.7153]], "relaxed_in": "r²SCAN", "starting_structure": "a calculated one from the Open Quantum Materials Database"}, "values": {"plasma_frequency_eV": 3.45, "rms_fermi_velocity_1e5_m_per_s": 4.99, "resistivity_times_mean_free_path_1e-16_ohm_m2": 23.9, "lowest_plasma_frequency_eV": 2.53, "highest_plasma_frequency_eV": 4.3, "resistivity_times_mean_free_path_along_best_axis_1e-16_ohm_m2": 17.7, "resistivity_times_mean_free_path_along_worst_axis_1e-16_ohm_m2": 36.6}, "ground_state": {"method": "r²SCAN", "program": "dft", "energy_above_hull_meV_per_atom": 0, "magnetic_order": "none"}, "notes_on_the_results": {"notes": ["The plasma frequency is 4.30 eV along a, 3.27 along c and 2.53 along b, with a root mean square of 3.45. On their own k-mesh, these sums have 0.50 states per eV and atom at the Fermi level.", "The resistivity times λ is 17.7 × 10⁻¹⁶ Ω m² along a, 24.0 along c and 36.6 along b, with a harmonic mean of 23.9.", "The remaining notes are on the crystal's structure and ground state.", "Learned potentials relaxed some other structures of this formula and put them higher, and DFT didn't calculate them, so one may still be lower."]}, "run_times": {"this_property": ["r²SCAN single point with band energies (6 atoms, 288 k-points, bands at 89 k-points): 25 s on 4 vCPUs (AMD EPYC).", "r²SCAN single point with band energies, 4 runs (6 atoms, 288 k-points): from 13 s (bands at 206 k-points) to 23 s (bands at 320 k-points) on 16 vCPUs (AMD EPYC), summing to 77 s.", "BoltzTraP2, band interpolation and Boltzmann transport, 3 runs (6 atoms, 3 bands): from 6 s (89 irreducible k-points) to 7 s (591 irreducible k-points) on 4 vCPUs (AMD EPYC), summing to 20 s.", "Together these used 24 vCPU-minutes."]}}